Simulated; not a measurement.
{"formula": "CaV3O5", "space_group": "P2_1/m", "property": "relaxed structure and formation energy", "method": {"name": "r²SCAN+U (U = 1 eV on V)", "program": "dft", "known_error": "On oxides and halides with a U in our tests, it missed measured formation enthalpies by 0.03 eV per atom and volumes by 1% on average. Its competing phases and elements may have used one too. Put on one zero, their energies agreed within 0.13 meV per atom in nine of ten, but about one magnetic run in fifty ended in another state."}, "notes": ["A learned potential took the relaxation's first steps, and DFT finished it. No distortion of lower symmetry was looked for, except any that an order of spins or orbitals brings, so the crystal may be unstable against one.", "The hull is built from a list of measured and predicted phases of these elements, in the same method. Most of those were relaxed by a learned potential and then loosely by DFT, which in a few left the potential's cell as it was.", "The energies of the metals with a U, and of O₂, F₂ and Cl₂, each have a shift that is fitted to measured formation enthalpies.", "A label such as V1 counts that element's sites, in the structure's order.", "The formation energy is relative to fcc Ca, V's fitted energy and O₂'s fitted energy.", "Our list of phases has no other structure of this formula, so none was compared.", "Its gap is called direct or indirect in the zone of the magnetic cell, which is twice as large as the crystal's primitive cell and folds its bands.", "In our tests on oxides, the gap in r²SCAN with a U missed measured ones by 0.5 eV on average, and was about as often too wide as too narrow.", "r²SCAN+U can choose the wrong magnetic order, or give one to a crystal that really has none.", "With a U, an order of the d orbitals can distort a crystal far more than it really does."], "caution": "Some of these results are doubtful; see the notes after them.", "structure": {"cell": {"a": 3.021, "b": 12.601, "c": 5.171, "beta": 105.33}, "sites": [["Ca", "2e", 0.4722, 0.25, 0.9639], ["V", "2a", 0, 0, 0], ["V", "4f", 0.2716, 0.6089, 0.539], ["O", "2e", 0.8116, 0.25, 0.619], ["O", "4f", 0.0904, 0.1408, 0.2037], ["O", "4f", 0.3643, 0.0485, 0.7135]], "relaxed_in": "r²SCAN+U (U = 1 eV on V)", "before_relaxation": {"source": "a calculated one from the Open Quantum Materials Database", "space_group": "Cmcm", "cell": {"a": 3.051, "b": 10.152, "c": 12.628}, "sites": [["Ca", "4c", 0, 0.4857, 0.25], ["V", "4a", 0, 0, 0], ["V", "8f", 0, 0.2679, 0.6103], ["O", "4c", 0, 0.8168, 0.25], ["O", "8f", 0, 0.1055, 0.1418], ["O", "8f", 0, 0.3544, 0.0472]]}}, "values": {"formation_energy_eV_per_atom": -2.642, "energy_above_hull_meV_per_atom": 16, "band_gap_eV": 0.41, "gap_is_direct": true, "least_direct_gap_eV": 0.41, "density_g_per_cm3": 4.77, "volume_Å3_per_atom": 10.55, "magnetic_order": "antiferromagnetic", "kind_of_order_is_decided_in_this_method": true, "net_moment_μB_per_formula_unit": 0.0, "dimensions_of_bonding": 3, "is_polar": false, "nearest_neighbours_Å": {"V–O": 1.95, "Ca–O": 2.28}, "neighbours": {"Ca": "8 O (6 at 2.28 to 2.39 and 2 at 2.83 Å) [1 more O at 3.27 Å]", "V1": "6 O (2 at 2.04, 2 at 2.15 and 2 at 2.18 Å) [VO₆ octahedron, angles 85 to 95°]", "V2": "6 O at 1.95 to 2.17 Å [VO₆ octahedron, uneven bonds, angles 84 to 97°]", "O1": "2 V at 1.95 Å (132° apart) and 2 Ca at 2.28 and 2.30 Å", "O2": "3 V (1 at 1.97, 1 at 2.04 and 1 at 2.07 Å) and 2 Ca at 2.35 and 2.39 Å", "O3": "5 V at 2.06 to 2.18 Å and 1 Ca at 2.83 Å"}, "shortest_distances_of_other_pairs_Å": {"V–V": 3.02, "Ca–Ca": 3.02, "Ca–V": 3.05}, "lowest_mixture_of_other_formulas": [{"formula": "CaV2O4", "space_group": "P2_1/c", "share_of_atoms": 0.778, "formation_energy_eV_per_atom": -2.81, "structure_is_from": "the Materials Project"}, {"formula": "VO", "space_group": "Pmmn", "share_of_atoms": 0.222, "formation_energy_eV_per_atom": -2.125, "structure_is_from": "the Materials Project"}], "energy_above_that_mixture_meV_per_atom": 16}, "notes_on_the_results": {"notes": ["The crystal's relaxation began in space group Cmcm with 18 atoms in the primitive cell, and didn't keep that symmetry.", "Through its 8 O, Ca shares faces with 2 Ca, edges with 10 V, and corners with 6 V. Through its 6 O, V1 shares edges with 4 Ca and 8 V, and corners with 4 V (V–O–V 174°). Through its 6 O, V2 shares edges with 3 Ca and 7 V, and corners with 3 Ca and 3 V (V–O–V 132 to 174°).", "Occupations of the d shells' natural orbitals, out of 1 for each spin, with U = 1 eV on V: V1, majority 0.98, 0.96, 0.82, 0.19, 0.15 and minority 0.17, 0.13, 0.07, 0.06 × 2; V2, majority 0.98 × 2, 0.28, 0.22, 0.21 and minority 0.22, 0.19, 0.11, 0.09, 0.08.", "The electrons with a U may settle in several states, and this is the lowest that a search found in this cell. The orbitals with a U have less symmetry than the starting structure, and the atoms were free to follow."]}, "run_times": {"relaxation_and_ground_state": ["The learned potential PET-OMat, first guess at the structure, which DFT may not use (18 atoms): 7 s on 4 vCPUs (Intel Xeon).", "r²SCAN+U single point, 8 runs: from 10 s to 30 s (both of those: 18 atoms, 48 k-points, spin-polarised) on 4 vCPUs (AMD EPYC), summing to 2.4 min.", "r²SCAN+U single point, 62 runs (spin-polarised): from 11 s (18 atoms, 120 k-points, light settings) to 90 s (36 atoms, 80 k-points, light settings) on 16 vCPUs (AMD EPYC), summing to 23 min.", "r²SCAN+U search for the lowest filling of the orbitals, 3 runs (spin-polarised, light settings): from 43 s (36 atoms, 10 k-points) to 1.8 min (18 atoms, 20 k-points) on 4 vCPUs (AMD EPYC), summing to 4.4 min.", "r²SCAN+U relaxation, 8 runs (spin-polarised): from 22 s (18 atoms, 192 k-points, 2 steps) to 1.8 min (36 atoms, 96 k-points, 7 steps) on 16 vCPUs (AMD EPYC), summing to 7.6 min.", "r²SCAN+U single point with band energies, 2 runs (36 atoms, 96 k-points, spin-polarised): 29 s (bands at 27 k-points) and 84 s (bands at 124 k-points) on 16 vCPUs (AMD EPYC).", "Together these used 9.2 vCPU-hours."]}}